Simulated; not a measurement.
{"formula": "Mg5Ir4Sn", "space_group": "C2/m", "property": "Bader charges", "method": {"name": "r²SCAN, with Bader's analysis of the density", "program": "our DFT code", "known_error": "In our tests on over 100 crystals, our DFT code's and VASP's mean charges of an element differed by 0.01 e in the median, and by about 0.3 e at most, in perchlorates, where our DFT code's match a calculation with all the electrons."}, "notes": ["Sites are numbered by element in the order of the structure's list, and are given only where an element's atoms differ by 0.05 e or more.", "A Bader charge is not an oxidation state: in a salt it's usually smaller, and in an alloy it also counts how the atoms share the space.", "Our own script averages the atoms' charges, and gives any maximum of the density on a bond between two like atoms of a non-metal or metalloid to those atoms.", "Electrons between the atoms, as in an electride, count as an atom's unless the density has a maximum there.", "The values leave out spin–orbit coupling."], "structure": {"cell": {"a": 13.757, "b": 4.411, "c": 5.503, "beta": 108.2}, "sites": [["Mg", "2a", 0, 0, 0], ["Mg", "4i", 0.2099, 0, 0.3087], ["Mg", "4i", 0.3887, 0, 0.1027], ["Ir", "4i", 0.1975, 0, 0.7936], ["Ir", "4i", 0.4066, 0, 0.6197], ["Sn", "2c", 0, 0, 0.5]], "relaxed_in": "r²SCAN", "starting_structure": "a calculated one from the Alexandria database"}, "values": {"mean_charges_e": {"Mg": 1.59, "Ir": -2.08, "Sn": 0.36}, "charges_of_unlike_sites_e": {"Mg1": 1.54, "Mg2": 1.61, "Mg3": 1.6, "Ir1": -1.98, "Ir2": -2.17}, "mean_basin_volumes_Å3": {"Mg": 5.3, "Ir": 28.5, "Sn": 17.9}}, "ground_state": {"method": "r²SCAN", "program": "our DFT code", "energy_above_hull_meV_per_atom": 87, "magnetic_order": "none"}, "run_times": {"this_property": ["Our DFT code, r²SCAN single point with Bader charges (10 atoms, 576 k-points): 16 s on 16 vCPUs (Intel Xeon)."]}}